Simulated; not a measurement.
{"formula": "Sr3Au4In2", "space_group": "C2/m", "property": "Mössbauer parameters", "of": {"nucleus": "197Au"}, "method": {"name": "r²SCAN", "program": "dft", "known_error": "Those of linear gold(I) were 11 to 38% too small, and those of square-planar gold(III) up to 1.9 mm/s off, most of all where the measured one is near zero."}, "notes": ["Spin–orbit coupling is left out, which can move the gradients at and beside Au and In. In our tests it moved some heavy elements' by next to nothing, and Bi's in Bi₂Se₃ by over half.", "The line was fitted to shifts from −1.47 to +2.45 mm/s, so one outside that range may be further off."], "values": {"sites": {"Au1": {"isomer_shift_mm_per_s": null, "quadrupole_splitting_mm_per_s": 1.43, "Vzz_1e21_V_per_m2": 13.5, "asymmetry": 0.07, "Vzz_axis": "at 90° to its shortest bond (to In)"}, "Au2": {"isomer_shift_mm_per_s": null, "quadrupole_splitting_mm_per_s": 3.54, "Vzz_1e21_V_per_m2": 32.2, "asymmetry": 0.48, "Vzz_axis": "at 81° to its shortest bond (to In)"}}}, "structure": {"cell": {"a": 12.06, "b": 4.644, "c": 9.351, "beta": 113.93}, "sites": [["Sr", "2a", 0, 0, 0], ["Sr", "4i", 0.3677, 0, 0.3027], ["Au", "4i", 0.0849, 0, 0.4232], ["Au", "4i", 0.2804, 0, 0.932], ["In", "4i", 0.335, 0, 0.6656]], "relaxed_in": "r²SCAN", "starting_structure": "a calculated one from the Alexandria database"}, "ground_state": {"method": "r²SCAN", "program": "dft", "energy_above_hull_meV_per_atom": 22, "magnetic_order": "none"}, "notes_on_the_results": {"notes": ["The parameters are for atoms at rest. Velocities are for the γ ray of 77.3 keV. The splitting has the sign of eQVzz, for the ground level's tabulated quadrupole moment Q of +547 mb (Stone, IAEA, INDC(NDS)-0833, 2021). A site's number counts its element's sites in the structure's order.", "At Au1 the isomer shift comes out as +4.59 mm/s.", "At Au2 the isomer shift comes out as +5.49 mm/s.", "By Löwdin's projections in the DFT code, Au1's d orbitals hold 9.66 electrons, and dxy + dx²−y² − (dxz + dyz)/2 − dz² is −0.01, with z along the axis of Vzz; Au2's d orbitals hold 9.70 electrons, and dxy + dx²−y² − (dxz + dyz)/2 − dz² is −0.02, with z along the axis of Vzz. These counts move charge from anions to cations, so they compare only between sites with like neighbours, and to about 0.03 electron. A positive imbalance makes Vzz more positive, but uneven p orbitals, which aren't counted, often outweigh it.", "The isomer shift is against a source in Pt, from the density at the nucleus by a straight line that is fitted to the measured shifts of 12 sites. It misses those by nearly a fifth of their range, so the shift isn't given as a value."]}, "run_times": {"this_property": ["r²SCAN single point with electric field gradients (9 atoms, 1,728 k-points): 43 s on 16 vCPUs (Intel Xeon).", "r²SCAN single point with electric field gradients on a coarser k-mesh as a check (9 atoms, 810 k-points): 53 s on 4 vCPUs (Intel Xeon).", "r²SCAN single point (9 atoms, 432 k-points): 16 s on 16 vCPUs (AMD EPYC).", "Together these used 19 vCPU-minutes."]}}